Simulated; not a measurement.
{"material": "amorphous Ge₁₈Te₇₂Se₁₀", "family": "infrared chalcogenide glasses", "design": {"base": "Te", "second": "Se", "second_percent": 10, "third": "Ge", "third_percent": 18, "fourth": null, "fourth_percent": 0}, "nominal_atomic_percent": {"Ge": 18.0, "Se": 10.0, "Te": 72.0}, "method": "One cell of this glass, which learned potentials quenched from the melt and DFT then relaxed. One cell's values scatter about the glass's. The melts were cooled under a load, which was chosen to bring six trial glasses near their measured densities. So fast a quench leaves more disorder than a real glass has, and the composition may really crystallise or unmix. VASP then calculated the cells in r²SCAN+rVV10 at one k-point, without spin. A cell counts as relaxed if no force is over 0.15 eV/Å. A learned potential proposes how the ions follow a strain or a field, and directions in which it slides are pinned. That can leave one cell's modulus a fifth too high. The moduli are Voigt's averages, an upper bound. Neighbours are counted within 0.4 Å of the sum of their covalent radii but not across four-membered rings, and their means are over the atoms. The mean bond length averages each kind of bond's median. The formation energy is from the elements' crystals and molecules, whose runs had their own cutoff and k-meshes, with no correction. The electrons' responses are plain r²SCAN's. The spectrum is of independent electrons on a finer mesh, with the empty bands raised by HSE06's shift. Tauc's line is fitted where α is 100,000 to 400,000 per cm. The index is at 1550 nm, from that spectrum alone. The index leaves out the defects' absorption, below the Tauc gap or under 0.25 eV in r²SCAN. A nearly gapless cell's index can be a fifth from the others'.", "check_against_measurements": {"summary": "Against measurements on chalcogenide films and glasses, this method's mean error, and its root-mean-square error in a change, were: density 3% low and 4% (32 cases, and 1 with no value); Young's modulus 14% low and 20% (32 cases); index 7% high and 11% (18 cases); dielectric constant κ 4% high and 24% (8 cases, and 2 with no value); Tauc gap 22% low and 29% (27 cases). Over amorphous materials of all sorts, they were 1% high and 2% for 50 bond lengths, and 1% high and 13% for 53 coordination numbers. Between like materials the Tauc gap did no better than predicting no change. There were too few cases to judge dielectric constant κ. No formation energy or thermal conductivity was compared.", "properties": {"density": {"bar": "met", "least_change_taken_as_resolved": "10%"}, "Young's modulus": {"bar": "missed, with an error in a change of 20%, against a bar of 13% and 44% for predicting no change", "least_change_taken_as_resolved": "22%"}, "refractive index": {"bar": "missed, with an error in a change of 11%, against a bar of 3.5% and 22% for predicting no change", "least_change_taken_as_resolved": "13%"}, "mean bond length": {"bar": "missed, with an error in a change of 2.7% among films, against a bar of 2% and 22% for predicting no change", "least_change_taken_as_resolved": "4%"}, "mean coordination number": {"bar": "missed, with an error in a change of 13% (15% among films), against a bar of 10% and 69% for predicting no change", "least_change_taken_as_resolved": "17%"}}, "failed": {"Tauc gap, between like materials": "an error in a change of 29%, against a bar of 9% and 24% for predicting no change"}}, "atoms_in_the_cell": {"Ge": 18, "Se": 10, "Te": 72}, "density_g_per_cm3": 5.309, "youngs_modulus_gpa": 18.093, "mean_coordination": 2.48, "mean_bond_length_angstrom": 2.675, "formation_energy_ev_per_atom": 0.047, "static_dielectric_constant": 24.323, "refractive_index": 4.06, "tauc_gap_ev": 0.805, "bulk_modulus_gpa": 15.958, "shear_modulus_gpa": 6.9, "electronic_dielectric_constant": 14.469, "hse06_gap_between_levels_at_gamma_ev": 0.815, "failures": [], "structure_from_the_learned_potential": {"cubic_cell_side_angstrom": 15.079, "positions_angstrom": {"Ge": [[1.819, 3.214, 6.328], [8.814, 13.945, 2.517], [3.071, 4.374, 13.762], [8.465, 11.291, 6.702], [3.404, 3.332, 2.955], [11.416, 8.864, 1.747], [2.558, 1.064, 12.636], [10.396, 4.279, 7.634], [2.507, 7.835, 11.655], [14.114, 1.292, 14.025], [2.943, 8.688, 0.296], [6.434, 1.424, 1.846], [3.063, 9.888, 3.918], [11.31, 5.23, 1.458], [11.036, 13.64, 7.067], [14.917, 4.224, 3.337], [4.195, 10.725, 7.107], [13.908, 5.22, 6.615]], "Se": [[8.319, 13.632, 7.184], [0.615, 4.407, 8.005], [11.41, 12.257, 9.122], [14.78, 6.223, 4.645], [3.059, 8.897, 6.099], [12.864, 6.975, 1.735], [1.614, 4.383, 1.739], [4.416, 2.477, 12.808], [3.024, 1.313, 6.926], [0.316, 2.323, 4.673]], "Te": [[3.071, 13.719, 11.929], [0.679, 4.442, 12.26], [14.587, 9.122, 6.319], [9.345, 6.367, 6.487], [8.584, 2.461, 8.193], [4.793, 4.507, 9.134], [8.124, 3.8, 11.304], [1.041, 7.943, 13.8], [12.717, 3.157, 2.219], [5.635, 10.015, 3.394], [13.385, 0.626, 11.609], [6.829, 0.955, 4.388], [13.429, 12.89, 5.952], [9.397, 2.022, 4.267], [5.627, 7.359, 2.787], [14.369, 14.293, 2.373], [12.409, 9.881, 11.623], [12.205, 3.341, 5.993], [12.842, 7.19, 7.943], [5.821, 13.983, 8.084], [11.131, 14.288, 12.692], [10.471, 10.138, 8.114], [2.787, 11.149, 9.294], [3.613, 4.726, 5.171], [12.507, 15.034, 0.518], [2.682, 14.928, 9.257], [0.075, 12.531, 13.475], [0.412, 13.36, 8.211], [5.495, 3.845, 1.487], [11.822, 0.574, 8.645], [9.397, 14.658, 10.565], [4.332, 13.048, 5.879], [9.218, 11.41, 4.203], [6.15, 12.578, 11.544], [14.819, 10.068, 10.242], [7.23, 1.145, 11.504], [13.012, 10.823, 2.347], [4.507, 14.898, 1.161], [9.3, 8.63, 3.339], [11.735, 7.156, 12.935], [6.189, 3.297, 6.951], [1.716, 8.203, 2.521], [1.15, 2.104, 10.666], [10.143, 8.718, 14.497], [11.569, 5.157, 9.725], [8.072, 7.121, 9.821], [5.164, 7.313, 0.038], [8.62, 0.955, 0.566], [7.483, 8.566, 12.112], [7.672, 4.93, 4.875], [6.548, 10.08, 8.009], [7.197, 11.809, 0.495], [1.963, 12.199, 4.027], [4.193, 9.808, 11.216], [1.304, 12.302, 0.985], [8.029, 4.834, 13.892], [14.292, 0.589, 7.282], [13.021, 10.973, 14.218], [5.682, 7.024, 8.383], [8.49, 11.058, 11.448], [10.99, 14.887, 3.936], [3.674, 11.127, 14.991], [3.201, 0.715, 3.434], [1.431, 0.978, 14.941], [10.854, 4.473, 13.989], [8.917, 5.857, 2.212], [9.924, 12.087, 0.869], [0.644, 7.501, 9.837], [12.32, 10.299, 5.306], [4.305, 5.976, 11.946], [14.021, 3.929, 14.457], [7.048, 14.047, 13.88]]}}, "structure_relaxed_by_dft": {"cubic_cell_side_angstrom": 15.226, "positions_angstrom": {"Ge": [[1.837, 3.243, 6.436], [8.86, 14.105, 2.268], [3.029, 4.386, 13.903], [8.597, 11.536, 6.719], [3.405, 3.423, 3.03], [11.578, 8.917, 1.726], [2.654, 1.013, 12.826], [10.455, 4.359, 7.682], [2.536, 7.795, 11.76], [14.266, 1.261, 14.262], [2.855, 8.817, 0.311], [6.554, 1.578, 1.788], [2.949, 10.03, 4.007], [11.406, 5.274, 1.481], [11.205, 13.708, 7.385], [15.033, 4.159, 3.42], [4.323, 10.87, 7.228], [14.026, 5.218, 6.707]], "Se": [[8.42, 13.889, 7.25], [0.576, 4.382, 8.108], [11.396, 12.285, 9.372], [14.869, 6.178, 4.695], [2.986, 9.155, 6.226], [12.993, 6.997, 1.718], [1.538, 4.303, 1.758], [4.459, 2.472, 13.063], [3.107, 1.42, 7.092], [0.319, 2.302, 4.812]], "Te": [[3.264, 13.838, 12.064], [0.636, 4.333, 12.338], [14.657, 9.148, 6.313], [9.497, 6.42, 6.376], [8.577, 2.609, 8.23], [4.827, 4.584, 9.156], [8.041, 3.932, 11.484], [1.049, 7.899, 13.932], [12.756, 3.197, 2.326], [5.497, 10.379, 3.439], [13.627, 0.27, 11.842], [7.135, 0.955, 4.287], [13.565, 12.95, 6.21], [9.635, 2.152, 4.279], [5.685, 7.728, 2.782], [13.691, 15.082, 2.911], [12.719, 9.636, 11.629], [12.347, 3.281, 6.186], [12.943, 7.232, 7.977], [5.913, 14.166, 8.125], [11.145, 14.32, 12.755], [10.523, 10.255, 8.132], [2.921, 11.163, 9.488], [3.577, 4.82, 5.251], [12.495, 15.105, 0.4], [2.874, 14.979, 9.424], [15.224, 12.881, 12.755], [0.588, 13.45, 8.385], [5.501, 3.994, 1.562], [12.051, 0.546, 8.875], [9.452, 14.933, 10.626], [4.401, 13.2, 6.012], [9.241, 11.581, 4.176], [6.369, 12.478, 11.655], [15.197, 10.095, 10.351], [7.28, 1.249, 11.583], [13.213, 10.752, 2.517], [4.606, 15.168, 1.203], [9.372, 8.751, 3.184], [12.002, 7.086, 13.148], [6.202, 3.404, 6.881], [1.71, 8.275, 2.566], [1.276, 1.968, 10.791], [10.472, 8.908, 14.534], [11.561, 5.293, 9.796], [8.161, 7.116, 9.789], [5.228, 7.698, 0.04], [8.672, 1.093, 0.425], [7.765, 8.432, 12.2], [7.78, 4.952, 4.817], [6.728, 10.21, 8.0], [7.364, 12.144, 0.63], [1.67, 12.317, 3.999], [4.234, 9.788, 11.466], [1.114, 12.291, 1.249], [8.077, 4.851, 14.129], [14.539, 0.488, 7.487], [13.237, 11.4, 13.776], [5.711, 7.089, 8.447], [8.708, 10.951, 11.678], [11.211, 14.944, 4.199], [3.323, 11.399, 15.193], [3.451, 0.807, 3.561], [1.444, 0.857, 15.121], [10.902, 4.463, 14.155], [8.985, 5.98, 2.124], [10.133, 12.195, 0.76], [0.719, 7.49, 9.889], [12.417, 10.409, 5.317], [4.325, 5.916, 12.052], [14.115, 3.904, 14.565], [7.13, 14.128, 13.862]]}}, "run_times": ["melt and quench on a learned NEP in LAMMPS, and an anneal on PET-MAD-S 1.6, 6 runs (100 atoms): 1,049 to 1,651 s each on 4 vCPUs (AMD EPYC).", "r²SCAN+rVV10 relaxation in VASP, 6 runs (100 atoms): 748 to 3,063 s each on 16 vCPUs (AMD EPYC).", "r²SCAN response to a field in VASP, 2 runs (100 atoms): 3,030 to 4,149 s each on 16 vCPUs (AMD EPYC).", "r²SCAN+rVV10 force constants in VASP, 2 runs (100 atoms): 783 to 838 s each on 16 vCPUs (AMD EPYC).", "r²SCAN+rVV10 elastic constants in VASP, 5 runs (100 atoms): 782 to 2,331 s each on 16 vCPUs (AMD EPYC, Intel Xeon).", "HSE06 levels in VASP, 3 runs (100 atoms): 196 to 269 s each on 16 vCPUs (AMD EPYC).", "r²SCAN optical spectrum in VASP, 3 runs (100 atoms): 587 to 834 s each on 16 vCPUs (AMD EPYC, Intel Xeon).", "r²SCAN response to a field in VASP, with no result: 11,833 s on 16 vCPUs (Intel Xeon)."]}